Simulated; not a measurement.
{"formula": "Ag3In2", "space_group": "P-3m1", "property": "relaxed structure and formation energy", "method": {"name": "r²SCAN", "program": "dft", "known_error": "On alloys and other crystals with few anions or none in our tests, it missed measured formation enthalpies by 0.05 eV per atom and volumes by 1.5% on average. Its competing phases and elements may have used any of our builds. Put on one zero, their energies agreed within 0.13 meV per atom in nine of ten, but about one magnetic run in fifty ended in another state."}, "notes": ["A learned potential took the relaxation's first steps, and DFT finished it. No distortion of lower symmetry was looked for, except any that an order of spins or orbitals brings, so the crystal may be unstable against one.", "The hull is built from a list of measured and predicted phases of these elements, in the same method. Most of those were relaxed by a learned potential and then loosely by DFT, which in a few left the potential's cell as it was.", "In our tests the cohesive energies of 22 transition metals missed by 0.4 eV per atom on average, and a compound carries its elements' errors in proportion.", "The states at the Fermi level are averaged over about 0.1 eV.", "A label such as Ag1 counts that element's sites, in the structure's order.", "The formation energy is relative to fcc Ag and tetragonal In.", "Our list of phases has no other structure of this formula, so none was compared."], "values": {"formation_energy_eV_per_atom": -0.035, "energy_above_hull_meV_per_atom": 24, "cohesive_energy_eV_per_atom": 2.72, "band_gap_eV": 0.0, "states_at_fermi_level_per_eV_per_atom": 0.25, "unenhanced_sommerfeld_coefficient_mJ_per_K2_per_mol_of_atoms": 0.58, "density_g_per_cm3": 8.71, "volume_Å3_per_atom": 21.09, "magnetic_order": "none", "dimensions_of_bonding": 3, "is_polar": false, "nearest_neighbours_Å": {"Ag–In": 2.8, "Ag–Ag": 2.82}, "neighbours": {"Ag1": "6 Ag at 2.82 Å and 6 In at 3.34 Å", "Ag2": "5 In (1 at 2.80, 1 at 2.82 and 3 at 2.92 Å) and 6 Ag (3 at 2.82 and 3 at 3.17 Å)", "In": "8 Ag (5 at 2.80 to 2.92 and 3 at 3.34 Å) and 3 In at 3.16 Å"}, "lowest_mixture_of_other_formulas": [{"formula": "Ag3In", "space_group": "Pmmn", "share_of_atoms": 0.64, "formation_energy_eV_per_atom": -0.054, "structure_is_by_analogy": true}, {"formula": "AgIn2", "space_group": "Fm-3m", "share_of_atoms": 0.36, "formation_energy_eV_per_atom": -0.066, "structure_is_by_analogy": true}], "energy_above_that_mixture_meV_per_atom": 24}, "structure": {"cell": {"a": 4.655, "c": 5.619}, "sites": [["Ag", "1a", 0, 0, 0], ["Ag", "2d", "1/3", "2/3", 0.1495], ["In", "2d", "1/3", "2/3", 0.6482]], "relaxed_in": "r²SCAN", "before_relaxation": {"source": "a calculated one from the Alexandria database", "space_group": "P-3m1", "cell": {"a": 4.754, "c": 5.625}, "sites": [["Ag", "1a", 0, 0, 0], ["Ag", "2d", "1/3", "2/3", 0.1509], ["In", "2d", "1/3", "2/3", 0.6514]]}}, "notes_on_the_results": {"notes": ["The AgIn₂ in the mixture lies 19 meV per atom below a measured form, which is in space group I4/mcm (COD 1509415).", "The relaxed crystal is itself among the listed phases, one built by analogy with a form of Au₃In₂.", "No lower state came from starting with parallel spins."]}, "run_times": {"relaxation_and_ground_state": ["The learned potential PET-MAD, first guess at the structure, which DFT may not use (5 atoms): 15 s on 4 vCPUs (AMD EPYC).", "r²SCAN single point, 5 runs (5 atoms): from 4 s (100 k-points, spin-polarised) to 11 s (972 k-points) on 4 vCPUs, summing to 39 s.", "r²SCAN relaxation, 2 runs (5 atoms): 8 s (448 k-points, 4 steps) and 11 s (972 k-points, 5 steps) on 4 vCPUs.", "r²SCAN single point with band energies (5 atoms, 525 k-points, bands at 231 k-points): 22 s on 4 vCPUs (Intel Xeon 6975P-C).", "Together these used 6.3 vCPU-minutes."]}}